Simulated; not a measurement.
{"formula": "NaBaBiHfO6", "space_group": "F-43m", "property": "spin–orbit splittings at the band edges", "method": {"name": "r²SCAN with spin–orbit coupling", "program": "dft", "known_error": "In our tests on 11 semiconductors with no atom heavier than tellurium, r²SCAN's split-off energies were typically 5% under the measured ones (in Carrier and Wei, arXiv:cond-mat/0403409), while its gaps are usually too narrow, and its spin splittings have had only one test against measurement (Sakano et al., arXiv:1205.3005)."}, "notes": ["The bands, and so the gap, were made self-consistent with spin–orbit coupling, with no atom moved.", "The remaining notes are on the crystal's structure and ground state.", "The gap in r²SCAN is typically 20 to 30% too narrow, by our tests."], "caution": "Some of these results are doubtful; see the notes after them.", "structure": {"cell": {"a": 8.294}, "sites": [["Na", "4a", 0, 0, 0], ["Ba", "4b", 0.5, 0.5, 0.5], ["Bi", "4c", 0.25, 0.25, 0.25], ["Hf", "4d", 0.75, 0.75, 0.75], ["O", "24g", 0.5011, 0.25, 0.25]], "relaxed_in": "r²SCAN", "starting_structure": "a calculated one from the Alexandria database"}, "values": {"r²SCAN_gap_without_the_coupling_eV": 2.06, "r²SCAN_gap_with_the_coupling_eV": 2.09, "valence_top_at": "Γ", "conduction_bottom_at": "X", "valence_spin_splitting_meV": 0, "conduction_spin_splitting_meV": 0, "conduction_spin_splitting_coefficient_α_eV_Å": "under 0.05"}, "ground_state": {"method": "r²SCAN", "program": "dft", "energy_above_hull_meV_per_atom": 45, "magnetic_order": "none"}, "notes_on_the_results": {"notes": ["Without the coupling, the valence edge at Γ is a threefold level. With it, the second pair of levels there lies under 1 meV lower than the first, and the third 17 meV lower. The closest fit to one threefold level has a split-off energy of 17 meV. That doesn't count as a value, since without the coupling another level lies 709 meV lower, and the coupling here may be strong enough to mingle the two.", "Without the coupling, the conduction edge isn't a threefold level that lies clear of the other bands, so it gets no split-off energy.", "Spins at the valence edge: the band's two branches lie within 1 meV of each other. At Γ the level is fourfold, or nearly, so no one linear coefficient describes it.", "Spins at the conduction edge: the band's two branches lie within 1 meV of each other. Near X they have no splitting that is linear in k, or one with a coefficient under 0.05 eV Å."]}, "run_times": {"this_property": ["r²SCAN+SOC single point with band energies (10 atoms, 4×4×4 k-mesh, with a search for the band edges over many further k-points): 19 s on 16 vCPUs (Intel Xeon)."]}}